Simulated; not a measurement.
{"formula": "CaLa2Y4", "space_group": "R-3m", "property": "plasma frequency and Fermi velocity", "method": {"name": "r²SCAN", "program": "The DFT code and BoltzTraP2 26.3.1", "known_error": "In our tests on 28 metals, its plasma frequencies missed the measured ones by 13% in the median and were mostly too high, most of all in the magnets Fe and FeSn, at 1.7 and 2.6 times the measured."}, "notes": ["BoltzTraP2 interpolated the bands from 2788 irreducible k-points. The sums over the Fermi surface are at 300 K, without spin–orbit coupling. The plasma frequency is Drude's, unscreened. All electrons are taken to have one mean free path λ, which isn't calculated. Correlations that make electrons heavier are left out.", "These are the figures of the magnetic order that is given, and can change much with that order.", "The remaining notes are on the crystal's structure and ground state.", "r²SCAN can give a metal moments that are too large, or that the real one lacks, and can choose the wrong order."], "caution": "The crystal's structure or ground state is in some doubt; see the notes after the results.", "values": {"plasma_frequency_eV": 2.08, "rms_fermi_velocity_1e5_m_per_s": 2.7, "resistivity_times_mean_free_path_1e-16_ohm_m2": 33.8, "lowest_plasma_frequency_eV": 0.47, "highest_plasma_frequency_eV": 2.53, "resistivity_times_mean_free_path_along_best_axis_1e-16_ohm_m2": 23.0, "resistivity_times_mean_free_path_along_worst_axis_1e-16_ohm_m2": 525}, "structure": {"cell": {"a": 3.704, "c": 63.612}, "sites": [["Ca", "3a", 0, 0, 0], ["La", "6c", 0, 0, 0.4299], ["Y", "6c", 0, 0, 0.144], ["Y", "6c", 0, 0, 0.2827]], "relaxed_in": "r²SCAN", "starting_structure": "a calculated one from the Alexandria database"}, "ground_state": {"method": "r²SCAN", "program": "dft", "energy_above_hull_meV_per_atom": 43, "magnetic_order": "antiferromagnetic", "kind_of_order_is_decided_in_this_method": false}, "notes_on_the_results": {"notes": ["The plasma frequency is 2.53 eV in the ab plane and 0.47 along c, with a root mean square of 2.08. On their own k-mesh, these sums have 0.82 states per eV and atom at the Fermi level.", "The resistivity times λ is 23.0 × 10⁻¹⁶ Ω m² in the ab plane and 525 along c, with a harmonic mean of 33.8.", "The remaining notes are on the crystal's structure and ground state.", "The magnetic order is undecided, since the lowest states are too close to rank with confidence."]}, "run_times": {"this_property": ["r²SCAN single point with band energies, 15 runs (14 atoms, 169 k-points, spin-polarised): from 29 s (bands at 21 k-points) to 5.0 min (bands at 697 k-points) on 16 vCPUs (AMD EPYC), summing to 43 min.", "BoltzTraP2, band interpolation and Boltzmann transport, 6 runs (14 atoms, 28 bands): from 5 s (21 irreducible k-points) to 58 s (2,788 irreducible k-points) on 4 vCPUs (Intel Xeon), summing to 92 s.", "Together these used 12 vCPU-hours."]}}